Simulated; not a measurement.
{"formula": "NiRh3Zn6", "space_group": "P2_1/m", "property": "orbital make-up of the electronic states", "method": {"name": "r²SCAN, with Löwdin's projections of the states", "program": "our DFT code", "known_error": "In our tests on 61 crystals, our DFT code and VASP agreed within 0.05 eV on a centre and 1 point on a share nine times in ten, but another choice of orbitals often changes a share by 10 to 60% of itself, and typically moves a centre by 0.1 eV, or by 0.3 for an early metal's d and 0.7 for a metal's p."}, "notes": ["Our DFT code projects the states on free atoms' orbitals, made orthogonal by Löwdin's method, and our own script averages over energy, so counts and shares are approximate.", "A shell's centre is the mean energy of the middle 80% of its filled states, over all its element's atoms, and its marks are the means around their 10% and 90% points. Its count includes its share of the bonds, so a formally empty shell has one too.", "In our tests against measurement (in arXiv:1505.05245 and arXiv:2007.11150), r²SCAN put the d states of Zn and Cd 1.6 to 3.2 eV too high.", "Energies are from the Fermi level, and states are counted down to −12 eV, or −17 for Zn 3d. A shell may have gaps between its marks, so its centre is a mean and needn't be a level. Weight in a distant band can pull a mark far out, and the centre too.", "Densities of states are of both spins, and are converged to about 5%, except beside narrow peaks and in dips. Those at the Fermi level are averaged over about 0.1 eV, so beside a steep edge they take in its tail."], "caution": "Some of these results are doubtful; see the notes after them.", "values": {"filled_shells": {"Ni 3d": {"electrons_per_atom": 9.1, "centre_eV": -1.59, "lower_mark_eV": -3.1, "upper_mark_eV": -0.8}, "Rh 4d": {"electrons_per_atom": 8.8, "centre_eV": -2.38, "lower_mark_eV": -5.1, "upper_mark_eV": -0.9}, "Zn 3d": {"electrons_per_atom": 10.0, "centre_eV": -7.39, "lower_mark_eV": -8.2, "upper_mark_eV": -6.7}}, "states_at_the_fermi_level_per_eV_per_atom": 0.3, "mean_states_per_eV_per_atom_in_ranges_from_the_fermi_level": {"−1.5 to 0 eV": 0.94, "−0.3 to 0 eV": 0.31, "0 to 0.3 eV": 0.3, "0 to 1.5 eV": 0.33}, "shares_at_the_fermi_level_percent": {"Rh 4d": 41, "Ni 3d": 14, "Zn 3d": 2, "the rest": 43}, "states_at_the_fermi_level_per_eV_per_atom_of_its_element": {"Ni 3d": 0.42, "Rh 4d": 0.4, "Zn 3d": 0.01}}, "structure": {"cell": {"a": 7.138, "b": 4.249, "c": 9.098, "beta": 108.92}, "sites": [["Ni", "2e", 0.0455, 0.25, 0.4158], ["Rh", "2e", 0.2279, 0.25, 0.0079], ["Rh", "2e", 0.4523, 0.25, 0.6058], ["Rh", "2e", 0.6484, 0.25, 0.2109], ["Zn", "2e", 0.1419, 0.25, 0.7003], ["Zn", "2e", 0.3432, 0.25, 0.3117], ["Zn", "2e", 0.5362, 0.25, 0.9124], ["Zn", "2e", 0.7553, 0.25, 0.5087], ["Zn", "2e", 0.8383, 0.25, 0.8226], ["Zn", "2e", 0.9477, 0.25, 0.1289]], "relaxed_in": "r²SCAN", "starting_structure": "a calculated one from the Alexandria database"}, "ground_state": {"method": "r²SCAN", "program": "our DFT code", "energy_above_hull_meV_per_atom": 35, "magnetic_order": "none"}, "notes_on_the_results": {"notes": ["Within 1.5 eV of the Fermi level the density of states, per eV and atom and averaged over about 0.1 eV, is highest (1.69) at −1.05 eV. Within 1.5 eV of the Fermi level it is lowest (0.28) at +0.95 eV.", "The rest of the states lies in shells that aren't named, such as most elements' outer s, or in no orbital, as between the atoms. At the Fermi level it is so large that the named shells are a poor description. Most metals' empty p shells aren't projected on, so their neighbours' counts and shares take in part of that weight."]}, "run_times": {"this_property": ["Our DFT code, r²SCAN single point with density of states (20 atoms, 216 k-points, 1,280-point k-mesh for the density of states): 3.0 min on 16 vCPUs (Intel Xeon)."]}}